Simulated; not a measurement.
{"material": "A free film of tetragonal (P4₂/nmc) Hf0.5Zr0.5O2 with (101) faces, 5 layers of cations thick, at its crystal's own lattice, with 1 × (O replaced by 2 F) on each face of the cell", "series": ["A free film of tetragonal (P4₂/nmc) Hf0.5Zr0.5O2 with (101) faces, 5 layers of cations thick, at its crystal's own lattice, with both faces ended alike. What changes is the ending.", "A free film of a compound in the phase tetragonal (P4₂/nmc) with (101) faces, 5 layers of cations thick, at its crystal's own lattice, with 1 × (O replaced by 2 F) on each face of the cell. What changes is the compound.", "A free film of Hf0.5Zr0.5O2 with faces that come from the fluorite cube's {111}, 5 layers of cations thick, at its crystal's own lattice, with 1 × (O replaced by 2 F) on each face of the cell. What changes is the phase and its face.", "A free film of tetragonal (P4₂/nmc) Hf0.5Zr0.5O2 with (101) faces, 5 layers of cations thick, at its crystal's own lattice, with n × (O replaced by 2 F) on each face of the cell. What changes is the number n."], "method": "Plane-wave PAW DFT in VASP 6.6.1, with static nuclei and a 600 eV cutoff, on a neutral periodic film of Hf10Zr10O38F4 with 14 Å of vacuum and a dipole correction. It was cut from the crystal's r²SCAN+rVV10 structure (indexed on a cell of 3.580, 3.580 and 5.181 Å at 90.0°, 90.0° and 90.0°), with a face of 7.159 × 7.243 Å at 60.4°. Hf and Zr fill alternate planes, which cross the film. Energies are on a 1×2 k-mesh that is shifted off Γ. Levels are on a 2×2 one with Γ, which can miss a band's edge, and so are HSE06's energies, as differences from r²SCAN+rVV10's. One-shot HSE06 is HSE06's energy and levels on r²SCAN+rVV10's orbitals, without self-consistency. There is no vibrational energy, substrate or electrode. The learned potential PET-MAD, with an electrostatic term of ours, relaxed 858 arrangements of a face on 1 cut of the crystal, with the inside held, and then 32 whole films. It also relaxed 1 start made from the forms that like films take at another thickness or strain, in a smaller cell or in a like compound, or from its own with Hf and Zr exchanged. With steps from PET-MAD, r²SCAN+rVV10 relaxed 2 structures, and this is the lowest that keeps the phase. The others ended +0.09 eV from it. No larger cell was searched, and no other phase unless this film or a like one fell into it. Every atom was free, with no symmetry. The other functionals' values are single points on that structure and on its crystal's. By our own marks, a film keeps its phase if at most a twentieth of its middle layers' bonds break, as few are new, and as vectors they lie within 0.3 Å of the crystal's on average, and keep 40% of the differences between their lengths. A bond that moves by over 1.2 Å counts as broken.", "known_errors": ["We have no measured energy for this sort of ending.", "The crystals' ionisation energies in HSE06, one-shot or self-consistent, against 9 from photoemission on oxides and GaN: 7% off on average (our mark is 10%), and 3 are too large in size; the changes between them are 71% off (mark 50%), and 24 of 27 go the right way. This missed our marks.", "A search with twice the effort, from another seed, found a lower form, by over 0.02 J/m², in 3 of 34 films with an ending or moved ions that keep their phase. The largest gain was 0.09 J/m², or 8% of their mean surface energy.", "The records give the forms so found, but a film with no such start may have missed as much.", "In PBEsol, Quantum ESPRESSO's energies for each area differ from VASP's by 1.1% on average, in 82 of our bare films.", "On average over the 306 of our bare Hf0.5Zr0.5O2 films that had both, one-shot HSE06 differs from self-consistent HSE06 by 0.2% in the energy for each area, +0.05 eV (+0.6%) in the ionisation energy and +0.13 eV (+2.4%) in the gap."], "doubts": ["Some of these results are doubtful; see the notes after them."], "thickness_at_the_crystal's_density_nm": 1.47, "r²SCAN+rVV10_phase": "Of the 64 bonds that its middle has as cut, it has broken 0, and it has made 0 new. As vectors they lie 0.06 Å from the crystal's, and have 99% of the differences between their lengths. The coordination there is 6.7. So it keeps its phase.", "energies": {"about": "The film's energy over that of its crystal and the gases, for the area of its two faces, so it's their mean. The cell takes up 4 HF and gives off 2 H2O, as free molecules at 0 K.", "surface_energy_J_per_m2": {"r²SCAN+rVV10": 0.574, "r²SCAN": 0.351, "PBEsol": 0.372, "LDA": 0.526, "one-shot HSE06": 0.302, "spread_as_percent_of_the_main_value": 47}, "the_compound's_usual_phase": "monoclinic (P2₁/c)", "the_film's_energy_over_that_phase's_crystal_and_the_gases_meV_per_cation": {"r²SCAN+rVV10": 256.3, "r²SCAN": 212.8, "PBEsol": 211.4, "LDA": 232.6, "one-shot HSE06": 210.8}, "its_own_crystal's_part_of_that_meV_per_cation": {"r²SCAN+rVV10": 94.9, "r²SCAN": 114.1, "PBEsol": 106.6, "LDA": 84.7, "one-shot HSE06": 125.9}, "coverage": "2.22 × (O replaced by 2 F) per nm²", "energy_of_the_change_from_the_bare_film_eV": {"for": "each (O replaced by 2 F)", "r²SCAN+rVV10": -2.627, "r²SCAN": -2.604, "PBEsol": -2.376, "LDA": -2.584, "one-shot HSE06": -2.471, "methods_agree_on_the_sign": "yes"}}, "r²SCAN+rVV10_stress": {"about": "The film's stress beyond its crystal's, as the mean of its two faces. It's positive where a face would shrink, and x is along the cell's first axis.", "surface_stress_N_per_m": {"xx": 2.41, "yy": 3.77, "xy": -0.74}}, "levels_eV": {"the_top's_vacuum_over_the_bottom's": {"r²SCAN+rVV10": -0.03, "r²SCAN": -0.03, "PBEsol": -0.03, "LDA": -0.03}, "about_the_edges": "Against the vacuum beside each face. The film's own edges are its last filled and first empty levels, wherever in the film they lie. The crystal's edges are those of the bulk, placed by the mean potential at the middle layers' cations, so they leave out surface states and confinement.", "the_film's_own_edges": {"r²SCAN+rVV10": {"top": {"ionisation_energy": 8.19, "electron_affinity": 3.47}, "bottom": {"ionisation_energy": 8.23, "electron_affinity": 3.51}, "gap": 4.72}, "one-shot HSE06": {"top": {"ionisation_energy": 8.94, "electron_affinity": 2.97}, "bottom": {"ionisation_energy": 8.97, "electron_affinity": 3.0}, "gap": 5.97}}, "the_crystal's_edges": {"r²SCAN+rVV10": {"top": {"ionisation_energy": 8.4, "electron_affinity": 3.58}, "bottom": {"ionisation_energy": 8.43, "electron_affinity": 3.61}, "gap": 4.82}, "one-shot HSE06": {"top": {"ionisation_energy": 9.1, "electron_affinity": 3.07}, "bottom": {"ionisation_energy": 9.14, "electron_affinity": 3.1}, "gap": 6.03}}, "change_in_the_crystal's_ionisation_energy_from_the_bare_film_as_the_faces'_mean": {"r²SCAN+rVV10": 0.78, "one-shot HSE06": 0.78, "methods_agree_on_the_sign": "yes"}}, "r²SCAN+rVV10_structure": {"about": "Coordinations are Hoppe's effective ones, with their weighted bond lengths. An anion's charge is Bader's, with its hydrogens'. A face's anions are those down to 1.2 Å under its outer layer of cations.", "space_group_within_0.05_A": "P1", "its_cut_leaves_two_like_faces": true, "the_crystal": {"coordination": 6.7, "bond_A": 2.15, "bader_charge_e": 2.68, "anions": ["8 O on 4 cations at 2.22 Å, -1.34 e"]}, "layers_of_cations_from_the_top": {"coordination": [5.8, 6.7, 6.7, 6.7, 5.7], "bond_A": [2.115, 2.148, 2.151, 2.148, 2.11], "bader_charge_e": [2.68, 2.68, 2.68, 2.68, 2.68]}, "spacings_between_them_A": [2.94, 2.95, 2.949, 2.944], "their_changes_from_the_crystal's_percent": [-0.2, 0.2, 0.1, 0.0], "each_face's_anions_and_any_foreign_ones_inside": {"top": ["1 F on 1 cation at 1.90 Å, -0.69 e", "1 F on 2 cations at 2.22 Å, -0.78 e", "4 O on 3 cations at 2.16 Å, -1.32 e", "3 O on 4 cations at 2.21 Å, -1.34 e"], "bottom": ["1 F on 1 cation at 1.90 Å, -0.68 e", "1 F on 2 cations at 2.26 Å, -0.79 e", "5 O on 3 cations at 2.15 Å, -1.32 e", "2 O on 4 cations at 2.21 Å, -1.34 e"]}, "cell_A": [[7.159, 0.0, 0.0], [3.58, 6.297, 0.0], [0.0, 0.0, 29.9]], "fractional_positions": {"F": "0.3161 0.4324 0.7666; 0.5005 0.6480 0.7333; 0.4589 0.9873 0.2676; 0.6199 0.2250 0.2334", "O": "0.9283 0.6137 0.7214; 0.9612 0.0759 0.7177; 0.4757 0.0621 0.7173; 0.5828 0.3230 0.6777; 0.1197 0.2732 0.6767; 0.1766 0.7102 0.6727; 0.6221 0.7303 0.6641; 0.7957 0.9503 0.6319; 0.2647 0.9519 0.6264; 0.8152 0.3831 0.6213; 0.3004 0.3961 0.6154; 0.9398 0.6202 0.5797; 0.4495 0.6112 0.5793; 0.4849 0.0473 0.5709; 0.9747 0.0456 0.5693; 0.6131 0.2747 0.5307; 0.1183 0.2752 0.5296; 0.1476 0.7103 0.5209; 0.6462 0.7114 0.5198; 0.2834 0.9382 0.4817; 0.7817 0.9399 0.4807; 0.8173 0.3694 0.4717; 0.3215 0.3685 0.4707; 0.9641 0.5998 0.4318; 0.4483 0.5959 0.4308; 0.4793 0.0389 0.4223; 0.9891 0.0304 0.4218; 0.6276 0.2543 0.3854; 0.1123 0.2687 0.3803; 0.6683 0.6894 0.3758; 0.1467 0.6953 0.3695; 0.3198 0.9212 0.3370; 0.7579 0.9309 0.3294; 0.8095 0.3743 0.3242; 0.3441 0.3283 0.3234; 0.4520 0.5893 0.2846; 0.9672 0.5743 0.2834; 0.0076 0.0251 0.2810", "Hf": "0.2814 0.4135 0.7041; 0.7923 0.4320 0.6927; 0.1315 0.7461 0.6021; 0.6257 0.7494 0.5970; 0.9656 0.0698 0.5015; 0.4661 0.0754 0.5007; 0.8014 0.3924 0.4038; 0.3054 0.3955 0.4010; 0.6434 0.7143 0.3076; 0.1381 0.7210 0.3025", "Zr": "0.7941 0.9186 0.6996; 0.2866 0.9328 0.6947; 0.6249 0.2509 0.6009; 0.1290 0.2512 0.5978; 0.4646 0.5703 0.5011; 0.9663 0.5767 0.4999; 0.3058 0.8951 0.4040; 0.7979 0.9016 0.3997; 0.1354 0.2173 0.3081; 0.6491 0.2303 0.2965"}}, "notes_on_the_results": {"doubts": ["The bare film that its change counts from is only metastable, 0.03 J/m² over one that has left the phase, in r²SCAN+rVV10."]}, "run_times": ["a crystal's r²SCAN+rVV10 relaxation in VASP, with steps from PET-MAD, 2 runs (12 atoms): 246 to 255 s each on 16 vCPUs (AMD EPYC).", "a search of the faces with the learned potential PET-MAD, 5 runs (60 to 62 atoms): 301 to 515 s each on 16 vCPUs (AMD EPYC, Intel Xeon).", "a film's r²SCAN+rVV10 relaxation in VASP, with steps from PET-MAD, 8 runs (60 to 62 atoms): 713 to 1,944 s each on 16 vCPUs (AMD EPYC, Intel Xeon).", "relaxations with the learned potential PET-MAD, 3 runs (60 to 62 atoms): 50 to 79 s each on 8 vCPUs (AMD EPYC, Intel Xeon).", "a film's single points in VASP, in r²SCAN+rVV10, r²SCAN, PBEsol and the LDA, with Bader's charges by critic2, 2 runs (60 to 62 atoms): 934 to 989 s each on 16 vCPUs (AMD EPYC, Intel Xeon).", "a film's one-shot HSE06 single point in VASP, after one in r²SCAN+rVV10, 2 runs (60 to 62 atoms): 1,337 to 1,426 s each on 16 vCPUs (AMD EPYC).", "a crystal's single points in VASP, in r²SCAN+rVV10, r²SCAN, PBEsol and the LDA, with Bader's charges by critic2 (12 atoms): 261 s on 8 vCPUs (AMD EPYC).", "a crystal's one-shot HSE06 single point in VASP, after one in r²SCAN+rVV10, 3 runs (12 atoms): 203 to 313 s each on 8 vCPUs (AMD EPYC).", "a crystal's single points in VASP, in r²SCAN+rVV10, r²SCAN, PBEsol and the LDA, with Bader's charges by critic2, 2 runs (12 atoms): 192 to 322 s each on 16 vCPUs (AMD EPYC).", "a molecule's r²SCAN+rVV10 relaxation in VASP, and its single points in the other functionals, 2 runs (2 to 3 atoms): 457 to 496 s each on 16 vCPUs (AMD EPYC)."]}